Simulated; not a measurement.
{"formula": "Ca4IrAg", "space_group": "C2/c", "property": "relaxed structure and formation energy", "method": {"name": "r²SCAN", "program": "our DFT code", "known_error": "On alloys and other crystals with few anions or none in our tests, it missed measured formation enthalpies by 0.05 eV per atom and volumes by 1.5% on average. Its competing phases and elements may have used any of our builds. Put on one zero, their energies agreed within 0.13 meV per atom in nine of ten, but about one magnetic run in fifty ended in another state."}, "notes": ["A learned potential took the relaxation's first steps, and DFT finished it. No distortion of lower symmetry was looked for, except any that an order of spins or orbitals brings, so the crystal may be unstable against one.", "The values with spin–orbit coupling rest on a further run, with no atom moved. All the others leave it out. In our tests on six compounds, our DFT code and VASP differed by 0.01 eV per atom on average in the coupling's effect on the formation energy.", "The hull is built from a list of measured and predicted phases of these elements, in the same method. Most of those were relaxed by a learned potential and then loosely by DFT, which in a few left the potential's cell as it was.", "In our tests the cohesive energies of 22 transition metals missed by 0.4 eV per atom on average, and a compound carries its elements' errors in proportion.", "The states at the Fermi level are averaged over about 0.1 eV.", "A label such as Ca1 counts that element's sites, in the structure's order.", "The formation energy is relative to fcc Ca, fcc Ir and fcc Ag."], "caution": "Some of these results are doubtful; see the notes after them.", "values": {"formation_energy_eV_per_atom": -0.319, "energy_above_hull_meV_per_atom": 1, "cohesive_energy_eV_per_atom": 3.37, "band_gap_eV": 0.0, "states_at_fermi_level_per_eV_per_atom": 0.53, "unenhanced_sommerfeld_coefficient_mJ_per_K2_per_mol_of_atoms": 1.24, "density_g_per_cm3": 4.4, "volume_Å3_per_atom": 28.96, "magnetic_order": "none", "formation_energy_with_spin_orbit_eV_per_atom": -0.306, "band_gap_with_spin_orbit_eV": 0.0, "states_at_fermi_level_with_spin_orbit_per_eV_per_atom": 0.54, "dimensions_of_bonding": 3, "is_polar": false, "nearest_neighbours_Å": {"Ca–Ir": 2.9, "Ca–Ag": 3.14}, "neighbours": {"Ca1": "2 Ir at 2.95 and 2.96 Å, 2 Ag at 3.19 and 3.22 Å and 8 Ca at 3.44 to 3.89 Å", "Ca2": "2 Ir at 2.90 and 2.94 Å, 2 Ag at 3.14 and 3.29 Å and 8 Ca at 3.44 to 3.83 Å", "Ir": "8 Ca at 2.90 to 2.96 Å and 2 Ir at 3.20 Å", "Ag": "8 Ca at 3.14 to 3.29 Å"}, "lowest_mixture_of_other_formulas": [{"formula": "Ca3Ir", "space_group": "Pnma", "share_of_atoms": 0.667, "formation_energy_eV_per_atom": -0.327, "structure_is_from": "Alexandria"}, {"formula": "CaAg", "space_group": "Cmcm", "share_of_atoms": 0.333, "formation_energy_eV_per_atom": -0.306, "structure_is_from": "the Materials Project"}], "energy_above_that_mixture_meV_per_atom": 1}, "structure": {"cell": {"a": 9.292, "b": 13.629, "c": 6.406, "beta": 121.04}, "sites": [["Ca", "8f", 0.1153, 0.1692, 0.0856], ["Ca", "8f", 0.2126, 0.4376, 0.2903], ["Ir", "4e", 0, 0.0009, 0.25], ["Ag", "4e", 0, 0.6368, 0.25]], "relaxed_in": "r²SCAN", "before_relaxation": {"source": "a guess, made by putting other elements into another crystal's structure, and relaxing or resizing it with learned potentials", "space_group": "P-1", "cell": {"a": 6.299, "b": 8.092, "c": 8.244, "alpha": 114.27, "beta": 101.38, "gamma": 103.66}, "sites": [["Ca", "2i", 0.0242, 0.3548, 0.2335], ["Ca", "2i", 0.1875, 0.854, 0.3004], ["Ca", "2i", 0.382, 0.3919, 0.6733], ["Ca", "2i", 0.3883, 0.1735, 0.9473], ["Ir", "2i", 0.2064, 0.498, 0.9995], ["Ag", "2i", 0.4008, 0.7745, 0.6397]]}}, "notes_on_the_results": {"notes": ["The crystal's relaxation began in space group P-1 with 12 atoms in the primitive cell, and ended within 0.03 Å of the higher symmetry of space group C2/c.", "Another structure of this formula, one built by analogy with a form of Ca₄IrSn, in space group P-1, is level with the crystal, and has nearly the same volume.", "The relaxed crystal is itself among the listed phases, one from Alexandria.", "No lower state came from starting with parallel spins."]}, "run_times": {"relaxation_and_ground_state": ["The learned potential PET-MAD, first guess at the structure, which DFT may not use (12 atoms): 12 s on 4 vCPUs (Intel Xeon).", "Our DFT code, r²SCAN single point, 4 runs (12 atoms): from 11 s (120 k-points, light settings) to 22 s (120 k-points, spin-polarised, light settings) on 16 vCPUs (AMD EPYC), summing to 71 s.", "Our DFT code, r²SCAN relaxation, 3 runs (12 atoms): from 23 s (120 k-points, 5 steps) to 32 s (288 k-points, 3 steps) on 16 vCPUs (AMD EPYC), summing to 86 s.", "Our DFT code, r²SCAN single point with band energies (12 atoms, 150 k-points, bands at 324 k-points): 23 s on 16 vCPUs (AMD EPYC).", "Our DFT code, r²SCAN single point with density of states (12 atoms, 80 k-points, 640-point k-mesh for the density of states): 22 s on 16 vCPUs (AMD EPYC).", "Our DFT code, r²SCAN+SOC single point with density of states (12 atoms, 80 k-points, 640-point k-mesh for the density of states): 1.9 min on 16 vCPUs (AMD EPYC).", "Together these used 86 vCPU-minutes."]}}